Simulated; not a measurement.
{"material": "amorphous Si₃N₄", "defect": "Re in place of Si", "method": "These results are calculated by density functional theory, in the hybrid HSE06 unless a key names another functional. The film is modelled by 6 periodic cells, with no surface, which were chosen from 32 for a low energy, a wide gap and few dangling bonds. First learned NEP potentials quenched them from the melt at about 20 K/ps and a chosen density, with springs against gas molecules, and the learned PET-MAD-S 1.6 annealed those. r²SCAN then aged each by keeping whichever of over 100 local disturbances lowered it, and r²SCAN+rVV10 relaxed it to zero stress. Plain r²SCAN then relaxed its atoms once more. Each site is a random Si atom of a cell. The film only relaxes about the defect, and isn't melted or annealed with it, so an impurity that was there during growth may be bonded otherwise. Our plane-wave PAW DFT code relaxed each charge at fixed volume and spin, first in r²SCAN (500 eV) from distorted starts and from the neighbouring charges' structures, and then in HSE06 (450 eV) from the best of those, at Γ. Spin–orbit coupling and zero-point motion are left out. Charged cells have Kumagai and Oba's correction, and vertical levels that of Gake et al., both in our own code, with the film's dielectric constants from perturbation theory in r²SCAN, at Γ in one to three of its cells.", "known_error": "In our tests, mostly on vacancies, H and main-group guests in oxides and nitrides, a site's thermodynamic level in HSE06 moved by 0.05 eV in VASP at the same structures (root mean square), by 0.2 in a cell four times as large, and by 0.2 with 60% more starts, which moved a mean of six sites by 0.1. Most hardly moved, and a few by 1 eV or more. Those starts moved HSE06's vertical levels by 0.4 eV, and formation energies in both HSE06 and r²SCAN by 0.2, apart from two sites in Si₃N₄. Where we compared them, HSE06's gaps of such cells lay from about 1.5 eV under measured ones (SiO₂ and AlN) to about 1 over (Nb₂O₅), so whether a level near an edge is in a real film's gap isn't settled.", "check_against_measurements": "We found no measured level of an identified defect in an amorphous nitride. In HSE06, eleven vertical levels in amorphous oxides were 0.9 eV from measured absorption, photoemission and detrapping energies (root mean square), which misses our bar of 0.6, though an absorption also has the attraction that these leave out. The error in a change was 1.2 eV, against 2.1 for predicting none. HSE06's thermodynamic levels in two silicate glasses failed against redox potentials in melts: under 80% of pairs were in order, and changes were worse than predicting none. A melt compensates each charge and these cells don't, and the errors follow the defect's charge, by about 1 eV for each unit.", "definitions": "A level is the Fermi level at which two relaxed charges are equal in energy, whatever barrier lies between them. A vertical level keeps the atoms of its first charge, and has no attraction between electron and hole. Each method's edges are its own highest filled and lowest empty levels of the same cell with nothing added. They can be tail states, and they and the film's own traps can lie on the miscoordinated atoms that a fast quench leaves. U is the level at which a charge gains an electron less that at which it loses one. It is given only at sites where every carrier is on or beside the defect, and the spin on the Re changes in both steps with no bond between anions made or broken, so its mean needn't be the difference of the mean levels. A carrier counts as spread if under about half of it lies in a sphere of 15 atoms' volume. So small a cell can't hold a shallow, hydrogen-like state. A state with no unpaired electron is spin-restricted. Each method has its own state of each charge, which is the lowest that it found, except that one with a spread carrier has to be 0.7 eV lower to count, and one with a carrier trapped elsewhere 0.5 eV. Charges that weren't tried can be lower, as the film itself can trap further carriers. A bond is any contact within 0.45 Å of the covalent radii's sum that no third atom bridges at over 80°. Formation energies have the Fermi level at the method's own valence edge, and exchange atoms with hcp Re and Si. They leave out what the glass itself gained, where undoing the defect shows a gain. If the Re held all the change, its formal valence would be the charge plus 4. An atom's spin or share is that in its Voronoi cell.", "charges_tried": ["+3", "+2", "+1", "0", "−1"], "site": "2 of 6", "place_angstrom": [4.62, 8.1, 0.63], "bonds_of_the_Si_that_was_there_in_r2scan": "N at 1.75, N at 1.76, N at 1.78, N at 1.80 Å", "the_host_cells_atoms_by_number_of_bonds_in_r2scan": {"N": {"2": 1, "3": 60, "4": 3}, "Si": {"4": 46, "5": 2}}, "structure_before_relaxing_made_from_the_r2scan_host": {"lattice_angstrom": [[10.619, -0.158, -0.106], [-0.158, 10.69, -0.141], [-0.106, -0.141, 10.479]], "positions_angstrom": {"N1": [0.55, 4.46, 7.62], "N2": [4.6, 6.64, 1.6], "N3": [0.06, 0.04, 9.48], "N4": [8.17, 7.61, 5.54], "N5": [5.01, 1.41, 7.91], "N6": [9.99, 6.92, 7.73], "N7": [3.79, 0.19, 2.84], "N8": [1.54, 6.43, 2.78], "N9": [5.34, 2.45, 2.53], "N10": [9.63, 4.79, 9.61], "N11": [8.57, 9.39, 0.23], "N12": [2.85, 2.61, 3.83], "N13": [8.96, 4.4, 1.33], "N14": [6.06, 8.9, 1.23], "N15": [9.39, 5.34, 3.94], "N16": [0.97, 1.73, 7.36], "N17": [8.9, 1.53, 7.37], "N18": [7.3, 2.91, 9.3], "N19": [1.65, 4.62, 5.12], "N20": [2.07, 8.1, 8.61], "N21": [0.48, 9.07, 1.73], "N22": [0.34, 3.34, 2.8], "N23": [2.88, 5.61, 7.9], "N24": [4.03, 3.67, 6.18], "N25": [1.42, 6.94, 6.08], "N26": [4.28, 9.87, 5.14], "N27": [3.47, 9.45, 0.34], "N28": [5.15, 1.53, 4.97], "N29": [1.36, 10.52, 4.1], "N30": [-0.05, 8.21, 4.43], "N31": [8.09, 2.64, 3.16], "N32": [10.11, 2.69, 4.92], "N33": [9.4, 1.93, 0.3], "N34": [3.03, 3.09, 8.62], "N35": [6.72, 2.96, 6.47], "N36": [8.3, 8.12, 2.8], "N37": [1.63, 1.11, 1.49], "N38": [6.93, 7.29, 7.66], "N39": [3.98, 5.3, 3.74], "N40": [2.85, 8.22, 4.15], "N41": [4.43, 7.19, 9.51], "N42": [4.89, 9.41, 8.45], "N43": [5.58, 4.73, 8.1], "N44": [5.77, 7.71, 4.06], "N45": [2.2, 6.57, 0.4], "N46": [4.1, 1.62, 0.25], "N47": [9.72, 0.06, 5.54], "N48": [6.36, 5.55, 5.37], "N49": [7.35, 0.08, 9.34], "N50": [6.81, -0.2, 6.52], "N51": [6.74, 5.3, 2.7], "N52": [0.83, 9.57, 6.78], "N53": [9.88, 0.44, 2.74], "N54": [7.0, 0.95, 1.13], "N55": [2.98, 3.95, 1.55], "N56": [4.83, 7.48, 6.45], "N57": [7.17, 5.92, -0.07], "N58": [9.87, 6.99, 0.83], "N59": [8.34, 4.55, 7.32], "N60": [5.41, 4.22, 0.36], "N61": [8.78, 9.35, 7.65], "N62": [2.68, 0.18, 8.81], "N63": [6.59, 10.54, 3.47], "N64": [0.72, 2.88, 10.04], "Si65": [0.19, 9.79, 5.16], "Si66": [0.58, 10.62, 2.52], "Si67": [3.36, 0.32, 1.18], "Si68": [1.91, 2.86, 2.38], "Si69": [5.16, 2.37, 6.41], "Si70": [6.01, 0.01, 8.06], "Si71": [3.22, 4.07, 4.69], "Si72": [8.54, 7.73, 7.23], "Si73": [5.89, 0.03, 5.09], "Si74": [6.84, 1.52, 2.72], "Si75": [4.31, 8.19, 5.04], "Si76": [7.69, 1.59, 10.31], "Si77": [8.51, -0.06, 6.72], "Si78": [5.98, 5.63, 1.19], "Si79": [5.6, 5.83, 3.87], "Si80": [3.21, 9.35, 9.07], "Si81": [0.13, 4.29, 4.31], "Si82": [1.45, 7.29, 4.33], "Si83": [6.7, 8.83, 2.92], "Si84": [3.69, 1.57, 9.02], "Si85": [9.71, 1.98, 3.33], "Si86": [8.93, 9.93, 9.21], "Si87": [9.95, 3.58, 0.15], "Si88": [8.23, 4.39, 2.87], "Si89": [1.65, 5.39, 6.66], "Si90": [4.47, 3.08, 1.15], "Si91": [3.94, 4.32, 7.79], "Si92": [1.3, 3.11, 8.44], "Si93": [10.22, 1.64, 6.21], "Si94": [6.99, 10.07, 0.37], "Si95": [4.25, 1.71, 3.57], "Si96": [9.39, 8.5, 1.46], "Si97": [3.05, 5.73, 2.02], "Si98": [9.09, 7.19, 4.14], "Si99": [6.51, 7.19, 5.89], "Si100": [0.37, 1.46, 0.15], "Si101": [1.14, 0.17, 8.07], "Si102": [8.85, 5.76, 0.32], "Si103": [7.93, 2.86, 7.65], "Si104": [2.77, 6.66, 9.3], "Si105": [0.94, 7.31, 1.36], "Si106": [5.31, 7.75, 8.09], "Si107": [6.71, 4.64, 6.7], "Si108": [2.96, 9.94, 4.0], "Si109": [6.38, 4.36, 9.57], "Si110": [0.9, 7.96, 7.35], "Si111": [9.78, 5.19, 8.0], "Re112": [4.62, 8.1, 0.63]}}, "gap_in_hse06_ev": 4.48, "gap_in_r2scan_ev": 3.59, "levels": [{"charges": "+3/+2", "above_valence_edge_in_hse06_ev": -0.09, "below_conduction_edge_in_hse06_ev": 4.57, "above_valence_edge_in_r2scan_ev": -0.56, "notes_on_hse06": ["Here it lies below the valence edge, so charge +3 is at best metastable.", "Here a carrier lies mainly on the film's atoms beyond the defect's first neighbours at charge +3, in a trap that the film has anyway or that the defect made."]}, {"charges": "+2/+1", "above_valence_edge_in_hse06_ev": 0.31, "below_conduction_edge_in_hse06_ev": 4.17, "above_valence_edge_in_r2scan_ev": -0.06}, {"charges": "+1/0", "above_valence_edge_in_hse06_ev": 1.47, "below_conduction_edge_in_hse06_ev": 3.01, "above_valence_edge_in_r2scan_ev": 1.04}, {"charges": "0/−1", "above_valence_edge_in_hse06_ev": 2.6, "below_conduction_edge_in_hse06_ev": 1.88, "above_valence_edge_in_r2scan_ev": 2.05}], "vertical_levels": [{"from_charge": "+2", "to_charge": "+1", "above_valence_edge_in_hse06_ev": 0.86, "below_conduction_edge_in_hse06_ev": 3.62}, {"from_charge": "+1", "to_charge": "+2", "above_valence_edge_in_hse06_ev": -0.22, "below_conduction_edge_in_hse06_ev": 4.7, "notes_on_hse06": ["Here it lies within the valence band."]}, {"from_charge": "+1", "to_charge": "0", "above_valence_edge_in_hse06_ev": 2.19, "below_conduction_edge_in_hse06_ev": 2.28}, {"from_charge": "0", "to_charge": "+1", "above_valence_edge_in_hse06_ev": 0.5, "below_conduction_edge_in_hse06_ev": 3.98}, {"from_charge": "0", "to_charge": "−1", "above_valence_edge_in_hse06_ev": 3.16, "below_conduction_edge_in_hse06_ev": 1.32}, {"from_charge": "−1", "to_charge": "0", "above_valence_edge_in_hse06_ev": 2.02, "below_conduction_edge_in_hse06_ev": 2.46}], "u_by_charge_in_hse06_ev": {"+1": 1.16, "0": 1.13}, "states_in_hse06": [{"charge": "+3", "unpaired_electrons": 2, "carriers": "some trapped elsewhere in the film", "formation_energy_in_r2scan_ev": 4.09, "correction_included_in_hse06_ev": 2.22, "bonds_of_the_added_Re": "N at 1.85, N at 1.86, N at 1.91, N at 1.92, N at 2.37 Å", "atoms_with_most_spin": [{"atom": "Re112", "spin": 0.76}, {"atom": "N53", "spin": 0.74, "from_the_added_atom_angstrom": 6.5, "bonds": "Si at 1.72, Si at 1.72 Å"}, {"atom": "N47", "spin": 0.1, "from_the_added_atom_angstrom": 7.5, "bonds": "Si at 1.73, Si at 1.73, Si at 1.81 Å"}], "other_minima": [{"uncorrected_energy_over_this_in_hse06_ev": 1.05, "unpaired_electrons": 0, "carriers": "on or beside the defect"}], "unpaired_electrons_tried_in_either_method": [0, 2], "starts": {"HSE06": 2, "r²SCAN": 14}, "largest_force_ev_per_angstrom": 0.042, "relaxed_positions_of_atoms_that_moved_over_0.15_angstrom": {"N2": [4.6, 6.47, 1.65], "N27": [3.35, 9.56, 0.27], "N45": [2.37, 6.87, 0.36], "Si97": [3.11, 5.6, 2.27], "Re112": [4.43, 8.02, 0.64]}}, {"charge": "+2", "unpaired_electrons": 1, "carriers": "on or beside the defect", "lowest_of_the_charges_tried_at_fermi_levels": "below 0.31 eV", "formation_energy_in_r2scan_ev": 3.53, "correction_included_in_hse06_ev": 1.2, "bonds_of_the_added_Re": "N at 1.86, N at 1.86, N at 1.91, N at 1.92, N at 2.37 Å", "atoms_with_most_spin": [{"atom": "Re112", "spin": 0.75}], "other_minima": [{"uncorrected_energy_over_this_in_hse06_ev": 0.32, "unpaired_electrons": 3, "carriers": "some trapped elsewhere in the film"}], "unpaired_electrons_tried_in_either_method": [1, 3], "starts": {"HSE06": 2, "r²SCAN": 14}, "largest_force_ev_per_angstrom": 0.03, "relaxed_positions_of_atoms_that_moved_over_0.15_angstrom": {"N2": [4.6, 6.48, 1.66], "N27": [3.36, 9.56, 0.27], "N45": [2.38, 6.87, 0.36], "Si97": [3.11, 5.6, 2.27], "Re112": [4.43, 8.02, 0.64]}}, {"charge": "+1", "unpaired_electrons": 0, "carriers": "on or beside the defect", "lowest_of_the_charges_tried_at_fermi_levels": "above 0.31 eV and below 1.47 eV", "formation_energy_in_r2scan_ev": 3.46, "correction_included_in_hse06_ev": 0.39, "bonds_of_the_added_Re": "N at 1.88, N at 1.92, N at 1.92, N at 1.97, N at 2.37 Å", "other_minima": [{"uncorrected_energy_over_this_in_hse06_ev": 0.05, "unpaired_electrons": 2}], "unpaired_electrons_tried_in_either_method": [0, 2], "starts": {"HSE06": 2, "r²SCAN": 10}, "largest_force_ev_per_angstrom": 0.016, "relaxed_positions_of_atoms_that_moved_over_0.15_angstrom": {"N2": [4.62, 6.45, 1.67], "N27": [3.32, 9.58, 0.28], "N45": [2.36, 6.83, 0.35], "Si97": [3.12, 5.61, 2.25], "Re112": [4.37, 8.03, 0.69]}}, {"charge": "0", "unpaired_electrons": 3, "carriers": "on or beside the defect", "lowest_of_the_charges_tried_at_fermi_levels": "above 1.47 eV and below 2.60 eV", "formation_energy_in_r2scan_ev": 4.5, "bonds_of_the_added_Re": "N at 1.98, N at 2.01, N at 2.02, N at 2.05, N at 2.24 Å", "atoms_with_most_spin": [{"atom": "Re112", "spin": 2.2}, {"atom": "N41", "spin": 0.15, "from_the_added_atom_angstrom": 2.0, "bonds": "Si at 1.72, Si at 1.76, Re at 1.98 Å"}, {"atom": "N27", "spin": 0.14, "from_the_added_atom_angstrom": 2.0, "bonds": "Si at 1.66, Si at 1.70, Re at 2.02 Å"}, {"atom": "N14", "spin": 0.12, "from_the_added_atom_angstrom": 2.0, "bonds": "Si at 1.72, Si at 1.77, Re at 2.05 Å"}], "other_minima": [{"uncorrected_energy_over_this_in_hse06_ev": 0.05, "unpaired_electrons": 1}], "unpaired_electrons_tried_in_either_method": [1, 3], "starts": {"HSE06": 2, "r²SCAN": 10}, "largest_force_ev_per_angstrom": 0.039, "relaxed_positions_of_atoms_that_moved_over_0.15_angstrom": {"N2": [4.68, 6.34, 1.86], "N20": [2.12, 8.15, 8.48], "N27": [3.31, 9.66, 0.19], "N39": [3.97, 5.22, 3.9], "N45": [2.39, 6.88, 0.37], "N62": [2.68, 0.26, 8.65], "Si97": [3.16, 5.56, 2.34], "Re112": [4.29, 7.99, 0.77]}}, {"charge": "−1", "unpaired_electrons": 2, "carriers": "on or beside the defect", "lowest_of_the_charges_tried_at_fermi_levels": "above 2.60 eV", "formation_energy_in_r2scan_ev": 6.56, "correction_included_in_hse06_ev": 0.02, "bonds_of_the_added_Re": "N at 2.03, N at 2.04, N at 2.06, N at 2.11, N at 2.27 Å", "atoms_with_most_spin": [{"atom": "Re112", "spin": 1.5}, {"atom": "N27", "spin": 0.12, "from_the_added_atom_angstrom": 2.0, "bonds": "Si at 1.65, Si at 1.69, Re at 2.03 Å"}], "other_minima": [{"uncorrected_energy_over_this_in_hse06_ev": 0.16, "unpaired_electrons": 4}, {"uncorrected_energy_over_this_in_hse06_ev": 0.41, "unpaired_electrons": 0}], "unpaired_electrons_tried_in_either_method": [0, 2, 4], "starts": {"HSE06": 3, "r²SCAN": 15}, "largest_force_ev_per_angstrom": 0.045, "relaxed_positions_of_atoms_that_moved_over_0.15_angstrom": {"N2": [4.72, 6.33, 1.91], "N27": [3.27, 9.67, 0.22], "N39": [3.94, 5.24, 3.89], "N45": [2.37, 6.77, 0.4], "N62": [2.69, 0.24, 8.65], "Si97": [3.14, 5.61, 2.28], "Re112": [4.24, 8.0, 0.84]}}]}